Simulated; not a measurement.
{"formula": "SrSiN2", "space_group": "P2_1/c", "property": "Seebeck coefficient against doping and temperature", "of": {"carriers": "holes"}, "method": {"name": "Boltzmann equation at a constant relaxation time, on r²SCAN's bands with spin–orbit coupling", "program": "The DFT code and BoltzTraP2 26.3.1", "known_error": "In our only tests with gaps over 1 eV in r²SCAN, on three oxides and TiCoSb, whose gaps reach 2.2 eV, it fell short of all 14 measured coefficients, typically by a third."}, "notes": ["BoltzTraP2 interpolated the bands from 213 k-points that symmetry leaves distinct, and misses further points near the edges by about 1 meV.", "Each mass is that of one parabolic band with as many holes and the same conductivity or Seebeck coefficient.", "The values without an axis are for grains of all orientations side by side. In so low a symmetry the axes are the conductivity's principal ones, which are found anew at each doping and temperature.", "While one sign of carrier conducts, the coefficient depends on how the relaxation time changes with energy, and not on its length. The second set of values has scattering in proportion to the density of states, which in doped crystals missed measurements by more, nearly always falling short, and sometimes had the wrong sign.", "Doping only moves the Fermi level in the static crystal's bands, which is crude at 10²¹ per cm³. Phonon drag and polarons are left out, and whether the crystal can be so doped or so heated isn't calculated.", "The remaining notes are on the crystal's structure and ground state.", "The gap in r²SCAN is typically 20 to 30% too narrow, by our tests."], "caution": "Some of these results are doubtful; see the notes after them.", "structure": {"cell": {"a": 5.995, "b": 7.273, "c": 5.509, "beta": 113.49}, "sites": [["Sr", "4e", 0.1617, 0.0707, 0.3241], ["Si", "4e", 0.3926, 0.6413, 0.4343], ["N", "4e", 0.2819, 0.7274, 0.1188], ["N", "4e", 0.2932, 0.0899, 0.9162]], "relaxed_in": "r²SCAN", "starting_structure": "a measured one from the Crystallography Open Database"}, "values": {"net_doping_per_cm3": [1e+18, 1e+19, 1e+20, 1e+21], "seebeck_coefficient_microvolt_per_K": {"300 K": [565, 368, 187, 79], "600 K": [684, 487, 294, 134], "900 K": [746, 548, 352, 169]}, "seebeck_coefficient_with_scattering_by_density_of_states_microvolt_per_K": {"300 K": [495, 299, 119, 28], "600 K": [597, 399, 208, 72], "900 K": [665, 467, 273, 111]}, "seebeck_coefficient_by_axis_microvolt_per_K": {"best conducting": {"300 K": [553, 356, 170, 92], "600 K": [709, 511, 318, 149], "900 K": [766, 568, 371, 183]}, "second": {"300 K": [580, 383, 204, 46], "600 K": [648, 450, 256, 93], "900 K": [704, 505, 309, 130]}, "third": {"300 K": [559, 362, 186, 130], "600 K": [722, 524, 335, 173], "900 K": [784, 586, 390, 199]}}, "conductivity_over_relaxation_time_1e18_per_ohm_m_s": {"300 K": [0.023, 0.23, 2.2, 17], "600 K": [0.019, 0.19, 1.9, 16], "900 K": [0.016, 0.16, 1.6, 15]}, "conductivity_over_relaxation_time_by_axis_1e18_per_ohm_m_s": {"best conducting": {"300 K": [0.035, 0.34, 3.2, 30], "600 K": [0.03, 0.3, 3.0, 30], "900 K": [0.029, 0.29, 2.9, 28]}, "second": {"300 K": [0.03, 0.3, 3.0, 17], "600 K": [0.024, 0.24, 2.2, 15], "900 K": [0.017, 0.17, 1.6, 12]}, "third": {"300 K": [0.0037, 0.037, 0.34, 3.3], "600 K": [0.0035, 0.035, 0.35, 3.8], "900 K": [0.0036, 0.036, 0.37, 3.8]}}, "fermi_level_below_the_valence_band_top_eV": {"300 K": [-0.1, -0.04, 0.03, 0.16], "600 K": [-0.27, -0.15, -0.03, 0.14], "900 K": [-0.47, -0.29, -0.11, 0.1]}, "conductivity_mass_in_electron_masses": {"300 K": [1.2, 1.2, 1.3, 1.6], "600 K": [1.5, 1.5, 1.5, 1.8], "900 K": [1.7, 1.7, 1.7, 1.9]}, "seebeck_mass_in_electron_masses": {"300 K": [1.7, 1.7, 1.8, 2.7], "600 K": [2.2, 2.2, 2.3, 2.6], "900 K": [2.4, 2.4, 2.4, 2.4]}, "highest_power_factor_over_relaxation_time_1e10_W_per_m_K2_s": {"300 K": 11, "600 K": 29, "900 K": 42}, "doping_at_that_power_factor_per_cm3": {"300 K": 1e+21, "600 K": 1e+21, "900 K": 1e+21}, "seebeck_coefficient_at_that_power_factor_microvolt_per_K": {"300 K": 80, "600 K": 136, "900 K": 169}, "with_a_coefficient_of_at_least_100_microvolt_per_K": {"highest_power_factor_over_relaxation_time_1e10_W_per_m_K2_s": {"300 K": 10}, "doping_at_that_power_factor_per_cm3": {"300 K": 5e+20}, "seebeck_coefficient_at_that_power_factor_microvolt_per_K": {"300 K": 101}}, "gap_of_these_bands_eV": 3.4}, "ground_state": {"method": "r²SCAN", "program": "dft", "energy_above_hull_meV_per_atom": 0, "magnetic_order": "none"}, "notes_on_the_results": {"notes": ["The bands have a gap of 3.40 eV, against a gap of 3.40 eV without spin–orbit coupling.", "Within 0.3 eV of their top, the valence bands have maxima at the zone-boundary point k = (0.5, 0, 0) (one valley), at Γ (one valley, 0.15 eV lower) and at the zone-boundary point k = (0, 0.5, 0) (one valley, 0.16 eV lower). Here k is in the reciprocal axes of the conventional cell. Valleys with a barrier of under 15 meV between them count as one.", "The highest power factor is sought among the dopings of 10¹⁷ to 10²¹ per cm³ that give the coefficient the carriers' own sign, and leave the Fermi level within 0.5 eV of the gap. At 900 K it is still rising at one of those limits. At 300 K its coefficient is under 100 μV/K in size, so the carriers' own conduction of heat would leave a poor thermoelectric."]}, "run_times": {"this_property": ["r²SCAN+SOC single point with band energies, 3 runs (16 atoms, 48 k-points): from 16 s (bands at 41 k-points) to 37 s (bands at 140 k-points) on 16 vCPUs (AMD EPYC), summing to 76 s.", "BoltzTraP2, band interpolation and Boltzmann transport (16 atoms, 10 bands, 213 irreducible k-points): 5 s on 4 vCPUs (Intel Xeon).", "BoltzTraP2, band interpolation and search for valleys (16 atoms, 10 bands, 213 irreducible k-points): 2 s on 4 vCPUs (Intel Xeon).", "Together these used 21 vCPU-minutes."]}}